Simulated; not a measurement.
{"formula": "LaNiCN", "space_group": "P4/nmm", "property": "electric field gradients and quadrupole couplings", "method": {"name": "r²SCAN", "program": "our DFT code", "known_error": "In our tests on 74 crystals, none a known magnet or with a U, 83 quadrupole couplings lay typically 10% from the measured ones, but small ones can be far off, and in four salts with nearly degenerate d orbitals Fe's Mössbauer splittings were mostly 1.6 to 3 times too large."}, "notes": ["The gradients are for atoms at rest. Vzz is the tensor's principal value of largest size. A coupling is the size of eQVzz/h, for the isotope's tabulated quadrupole moment Q (Stone, IAEA, INDC(NDS)-0833, 2021).", "The gradient at Ni is less sure than the known error says. In our repeats of gradients over 0.3 × 10²¹ V/m² that passed our other checks, our DFT code's and VASP's sizes differed by over a quarter at 17 of 48 sites of Ni and 12 of 44 of Ir, against 4% of all others.", "The gradients are those of the magnetic state, whose order, uneven filling of the orbitals or slight distortion can give a site a gradient or an asymmetry that the structure's symmetry forbids. Where it makes a site's atoms differ, the largest is given. An NQR line leaves out the hyperfine field of that order, which would split it."], "caution": "Some of these results are doubtful; see the notes after them.", "values": {"sites": {"La": {"Vzz_1e21_V_per_m2": 0.12, "asymmetry": 0.0, "isotope": "139La", "quadrupole_coupling_size_MHz": 0.579, "highest_NQR_line_MHz": 0.124}, "Ni": {"Vzz_1e21_V_per_m2": -2.47, "asymmetry": 0.0, "isotope": "61Ni", "quadrupole_coupling_size_MHz": 9.66, "highest_NQR_line_MHz": 4.83}, "C": {"Vzz_1e21_V_per_m2": -1.03, "asymmetry": 0.0}, "N": {"Vzz_1e21_V_per_m2": 2.04, "asymmetry": 0.0, "Vzz_axis": "along c (towards a neighbouring C)", "isotope": "14N", "quadrupole_coupling_size_MHz": 1.01, "highest_NQR_line_MHz": 0.756}}}, "structure": {"origin_choice": 2, "cell": {"a": 3.645, "c": 7.534}, "sites": [["La", "2c", 0.25, 0.25, 0.3191], ["Ni", "2a", 0.75, 0.25, 0], ["C", "2c", 0.25, 0.25, 0.8467], ["N", "2c", 0.25, 0.25, 0.6625]], "relaxed_in": "r²SCAN", "starting_structure": "a guess, made by putting other elements into a structure that a learned potential had relaxed, and scaling its cell"}, "ground_state": {"method": "r²SCAN", "program": "our DFT code", "energy_above_hull_meV_per_atom": 171, "magnetic_order": "antiferromagnetic"}, "notes_on_the_results": {"notes": ["By Löwdin's projections, N's p orbital along the axis of Vzz holds 1.26 electrons, and the two across it 1.39 each on average. These counts move charge from anions to cations, so they compare only between sites with like neighbours, and to about 0.03 electron. In our tests an imbalance of under 0.2 electron followed the gradient poorly.", "At La, Ni and C, a coarser mesh of k-points may change the gradient by up to a quarter, or by 0.04 × 10²¹ V/m² where it is small.", "The remaining notes are on the crystal's structure and ground state.", "DFT often gives a metal weak moments that the real one lacks, so this one's may not be real."]}, "run_times": {"this_property": ["Our DFT code, r²SCAN single point with electric field gradients, 2 runs (16 atoms, spin-polarised): 16 s (484 k-points) and 37 s (972 k-points) on 16 vCPUs (AMD EPYC).", "Our DFT code, r²SCAN single point (16 atoms, 484 k-points, spin-polarised): 22 s on 16 vCPUs (AMD EPYC).", "Together these used 20 vCPU-minutes."]}}